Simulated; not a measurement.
{"formula": "CaMg3Ga2", "space_group": "C2/m", "property": "Bader charges", "method": {"name": "r²SCAN, with Bader's analysis of the density", "program": "our DFT code", "known_error": "In our tests on over 100 crystals, our DFT code's and VASP's mean charges of an element differed by 0.01 e in the median, and by about 0.3 e at most, in perchlorates, where our DFT code's match a calculation with all the electrons."}, "notes": ["Sites are numbered by element in the order of the structure's list, and are given only where an element's atoms differ by 0.05 e or more.", "A Bader charge is not an oxidation state: in a salt it's usually smaller, and in an alloy it also counts how the atoms share the space.", "Our own script averages the atoms' charges, and gives any maximum of the density on a bond between two like atoms of a non-metal or metalloid to those atoms.", "Electrons between the atoms, as in an electride, count as an atom's unless the density has a maximum there."], "structure": {"cell": {"a": 16.164, "b": 4.494, "c": 8.456, "beta": 116.9}, "sites": [["Ca", "4i", 0.1451, 0, 0.0747], ["Mg", "4i", 0.0373, 0, 0.3617], ["Mg", "4i", 0.3175, 0, 0.5441], ["Mg", "4i", 0.3922, 0, 0.2814], ["Ga", "4i", 0.197, 0, 0.7017], ["Ga", "4i", 0.4824, 0, 0.8457]], "relaxed_in": "r²SCAN", "starting_structure": "a calculated one from the Alexandria database"}, "values": {"mean_charges_e": {"Ca": 1.38, "Mg": 1.32, "Ga": -2.67}, "charges_of_unlike_sites_e": {"Mg1": 1.29, "Mg2": 1.37, "Mg3": 1.31, "Ga1": -3.05, "Ga2": -2.29}, "mean_basin_volumes_Å3": {"Ca": 16.3, "Mg": 9.3, "Ga": 46.3}}, "ground_state": {"method": "r²SCAN", "program": "our DFT code", "energy_above_hull_meV_per_atom": 26, "magnetic_order": "none"}, "notes_on_the_results": {"notes": ["The remaining notes are on the crystal's structure and ground state.", "Another structure of this formula, one from Alexandria in space group Immm, lies 9 meV per atom below the crystal."]}, "run_times": {"this_property": ["Our DFT code, r²SCAN single point with Bader charges (12 atoms, 384 k-points): 20 s on 16 vCPUs (AMD EPYC)."]}}